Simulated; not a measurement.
{"formula": "Ba7H12Cl2", "space_group": "P-6", "property": "electric field gradients and quadrupole couplings", "method": {"name": "r²SCAN", "program": "dft", "known_error": "In our tests on 74 crystals, 83 quadrupole couplings of various elements lay typically 10% from the measured ones, and within 25% four times in five, though small ones can be far off."}, "notes": ["The gradients are for atoms at rest. Vzz is the tensor's principal value of largest size. A coupling is the size of eQVzz/h, for the isotope's tabulated quadrupole moment Q (Stone, IAEA, INDC(NDS)-0833, 2021). A site's number counts its element's sites in the structure's order.", "Our tests had no ²H.", "The remaining notes are on the crystal's structure and ground state.", "The gap in r²SCAN is typically 20 to 30% too narrow, by our tests."], "caution": "Some of these results are doubtful; see the notes after them.", "values": {"sites": {"Ba1": {"Vzz_1e21_V_per_m2": 4.14, "asymmetry": 0.0, "isotope": "137Ba", "quadrupole_coupling_size_MHz": 23.7, "highest_NQR_line_MHz": 11.8}, "Ba2": {"Vzz_1e21_V_per_m2": -5.14, "asymmetry": 0.01, "isotope": "137Ba", "quadrupole_coupling_size_MHz": 29.3, "highest_NQR_line_MHz": 14.7}, "Ba3": {"Vzz_1e21_V_per_m2": 6.72, "asymmetry": 0.42, "isotope": "137Ba", "quadrupole_coupling_size_MHz": 38.4, "highest_NQR_line_MHz": 19.7}, "H1": {"Vzz_1e21_V_per_m2": 0.059, "asymmetry": 0.15, "isotope": "2H", "quadrupole_coupling_size_MHz": 0.0041, "highest_NQR_line_MHz": 0.0032}, "H2": {"Vzz_1e21_V_per_m2": -0.038, "asymmetry": 1.0, "isotope": "2H", "quadrupole_coupling_size_MHz": 0.0026, "highest_NQR_line_MHz": 0.0026}, "H3": {"Vzz_1e21_V_per_m2": -0.022, "asymmetry": 0.68, "isotope": "2H", "quadrupole_coupling_size_MHz": 0.0015, "highest_NQR_line_MHz": 0.0014}, "H4": {"Vzz_1e21_V_per_m2": -0.038, "asymmetry": 0.54, "isotope": "2H", "quadrupole_coupling_size_MHz": 0.0026, "highest_NQR_line_MHz": 0.0023}, "Cl1": {"Vzz_1e21_V_per_m2": 1.14, "asymmetry": 0.0, "Vzz_axis": "along c", "isotope": "35Cl", "quadrupole_coupling_size_MHz": 2.26, "highest_NQR_line_MHz": 1.13}, "Cl2": {"Vzz_1e21_V_per_m2": 1.01, "asymmetry": 0.0, "Vzz_axis": "along c", "isotope": "35Cl", "quadrupole_coupling_size_MHz": 1.99, "highest_NQR_line_MHz": 0.996}}}, "structure": {"cell": {"a": 10.667, "c": 4.224}, "sites": [["Ba", "1a", 0, 0, 0], ["Ba", "3j", 0.4125, 0.11, 0], ["Ba", "3k", 0.1191, 0.7166, 0.5], ["H", "3j", 0.12, 0.277, 0], ["H", "3j", 0.4256, 0.3667, 0], ["H", "3k", 0.049, 0.4389, 0.5], ["H", "3k", 0.2165, 0.1105, 0.5], ["Cl", "1c", "1/3", "2/3", 0], ["Cl", "1f", "2/3", "1/3", 0.5]], "relaxed_in": "r²SCAN", "starting_structure": "a calculated one from the Alexandria database"}, "ground_state": {"method": "r²SCAN", "program": "dft", "energy_above_hull_meV_per_atom": 0, "magnetic_order": "none"}, "notes_on_the_results": {"notes": ["By Löwdin's projections, Cl1's p orbital along the axis of Vzz holds 1.81 electrons, and the two across it 1.82 each on average; Cl2's p orbital along the axis of Vzz holds 1.81 electrons, and the two across it 1.82 each on average. These counts move charge from anions to cations, so they compare only between sites with like neighbours, and to about 0.03 electron. In our tests an imbalance of under 0.2 electron followed the gradient poorly.", "Where the asymmetry is near 1, Vzz's sign and axis say little."]}, "run_times": {"this_property": ["r²SCAN single point with electric field gradients (21 atoms, 144 k-points): 9 s on 16 vCPUs (Intel Xeon).", "r²SCAN single point (21 atoms, 144 k-points): 7 s on 16 vCPUs (AMD EPYC).", "Together these used 4.3 vCPU-minutes."]}}